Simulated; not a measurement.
{"formula": "MgZnS2", "space_group": "Pna2_1", "property": "Raman spectrum", "method": {"name": "harmonic modes at Γ, from force constants, Born charges and Raman tensors by perturbation theory in r²SCAN, with Placzek's formula for a powder's areas at 532 nm and 300 K, off resonance", "program": "The DFT code, with our own scripts for the modes, their symmetries and their areas", "known_error": "In our tests on 40 insulators, half of 110 measured Raman lines were met within 1.4%, and nine in ten within 7%; the line of largest area was the one that is measured strongest in 8 of 10 crystals (whose spectra we took from memory), and no efficiency was set against a measured one."}, "notes": ["Strongest means of largest area. Widths aren't calculated, and a narrow line may stand taller.", "Only a few kinds of bond are examined in naming a mode's motion, so it may also stretch others.", "The remaining notes are on the crystal's structure and ground state.", "The gap in r²SCAN is typically 20 to 30% too narrow, by our tests."], "caution": "Some of these results are doubtful; see the notes after them.", "structure": {"cell": {"a": 6.774, "b": 7.842, "c": 6.363}, "sites": [["Mg", "4a", 0.0871, 0.1236, 0], ["Zn", "4a", 0.0802, 0.6258, 0.0021], ["S", "4a", 0.0743, 0.6183, 0.3703], ["S", "4a", 0.091, 0.1321, 0.3857]], "relaxed_in": "r²SCAN", "starting_structure": "a calculated one from the Alexandria database"}, "values": {"lines_allowed_by_symmetry": 45, "strongest_line_cm-1": 116, "strongest_line_percent_of_area": 19, "strongest_line_efficiency_1e-9_per_cm_per_sr": 8.3, "total_efficiency_1e-9_per_cm_per_sr": 44, "lines": [{"frequency_cm-1": 75, "symmetry": "B1", "area_percent_of_strongest": "<1", "kinetic_energy_and_motion": "Zn 53%, S 33%"}, {"frequency_cm-1": 76, "symmetry": "A1", "area_percent_of_strongest": 21, "kinetic_energy_and_motion": "Zn 61%, S 30%"}, {"frequency_cm-1": 77, "symmetry": "A2", "area_percent_of_strongest": 1, "kinetic_energy_and_motion": "Zn 53%, S 34%"}, {"frequency_cm-1": 92, "symmetry": "A2", "area_percent_of_strongest": "<1", "kinetic_energy_and_motion": "Zn 79%, S 20%"}, {"frequency_cm-1": 103, "symmetry": "A1", "area_percent_of_strongest": 12, "kinetic_energy_and_motion": "Zn 69%, S 21%"}, {"frequency_cm-1": 106, "symmetry": "B1", "area_percent_of_strongest": 10, "kinetic_energy_and_motion": "Zn 58%, S 27%, Mg 15%"}, {"frequency_cm-1": 108, "symmetry": "B2", "area_percent_of_strongest": 7, "kinetic_energy_and_motion": "Zn 65%, S 24%"}, {"frequency_cm-1": 116, "symmetry": "A1", "area_percent_of_strongest": 100, "kinetic_energy_and_motion": "S 45%, Mg 39%, Zn 16%"}, {"frequency_cm-1": 121, "symmetry": "B2", "area_percent_of_strongest": 6, "kinetic_energy_and_motion": "Zn 77%"}, {"frequency_cm-1": 126, "symmetry": "A2", "area_percent_of_strongest": 6, "kinetic_energy_and_motion": "S 39%, Mg 37%, Zn 24%"}, {"frequency_cm-1": 133, "symmetry": "A2", "area_percent_of_strongest": 16, "kinetic_energy_and_motion": "Zn 46%, S 28%, Mg 25%"}, {"frequency_cm-1": 135, "symmetry": "B1", "area_percent_of_strongest": 32, "kinetic_energy_and_motion": "Zn 37%, S 32%, Mg 30%"}, {"frequency_cm-1": 141, "symmetry": "A1", "area_percent_of_strongest": 87, "kinetic_energy_and_motion": "S 36%, Mg 34%, Zn 29%"}, {"frequency_cm-1": 156, "symmetry": "B2", "area_percent_of_strongest": 4, "kinetic_energy_and_motion": "Mg 40%, S 39%, Zn 21%"}, {"frequency_cm-1": 186, "symmetry": "A2", "area_percent_of_strongest": 6, "kinetic_energy_and_motion": "S 41%, Zn 34%, Mg 24%"}, {"frequency_cm-1": 189, "symmetry": "B1", "area_percent_of_strongest": "<1", "kinetic_energy_and_motion": "S 43%, Zn 35%, Mg 22%"}, {"frequency_cm-1": 222, "symmetry": "A2", "area_percent_of_strongest": 4, "kinetic_energy_and_motion": "S 53%, Mg 31%, Zn 16%"}, {"frequency_cm-1": 229, "symmetry": "A1", "area_percent_of_strongest": 10, "kinetic_energy_and_motion": "Zn 45%, S 29%, Mg 26%; stretches Zn–S"}, {"frequency_cm-1": 231, "symmetry": "B2", "area_percent_of_strongest": 7, "kinetic_energy_and_motion": "Zn 43%, Mg 32%, S 25%; stretches Zn–S"}, {"frequency_cm-1": 236, "symmetry": "B1", "area_percent_of_strongest": 4, "kinetic_energy_and_motion": "S 38%, Zn 34%, Mg 28%"}, {"frequency_cm-1": 245, "symmetry": "B2", "area_percent_of_strongest": 14, "kinetic_energy_and_motion": "Mg 35%, Zn 33%, S 32%; stretches Zn–S"}, {"frequency_cm-1": 271, "symmetry": "B2", "area_percent_of_strongest": "<1", "kinetic_energy_and_motion": "S 97%; stretches Mg–S"}, {"frequency_cm-1": 279, "symmetry": "A1", "area_percent_of_strongest": 7, "kinetic_energy_and_motion": "S 88%; stretches Zn–S"}, {"frequency_cm-1": 283, "symmetry": "A2", "area_percent_of_strongest": 3, "kinetic_energy_and_motion": "S 80%, Zn 20%; stretches Zn–S"}, {"frequency_cm-1": 289, "symmetry": "B1", "area_percent_of_strongest": 2, "kinetic_energy_and_motion": "S 79%, Zn 18%; stretches Zn–S"}, {"frequency_cm-1": 289, "symmetry": "A1", "area_percent_of_strongest": 15, "kinetic_energy_and_motion": "S 89%; stretches Zn–S"}, {"frequency_cm-1": 292, "symmetry": "B1", "area_percent_of_strongest": 9, "kinetic_energy_and_motion": "S 71%, Zn 16%; stretches Zn–S"}, {"frequency_cm-1": 294, "symmetry": "A1", "area_percent_of_strongest": 26, "kinetic_energy_and_motion": "S 70%, Zn 16%; stretches Zn–S"}, {"frequency_cm-1": 296, "symmetry": "A2", "area_percent_of_strongest": "<1", "kinetic_energy_and_motion": "S 74%, Zn 16%; stretches Zn–S"}, {"frequency_cm-1": 299, "symmetry": "B2", "area_percent_of_strongest": 6, "kinetic_energy_and_motion": "S 77%; stretches Zn–S"}, {"frequency_cm-1": 304, "symmetry": "A2", "area_percent_of_strongest": 25, "kinetic_energy_and_motion": "S 82%; stretches Zn–S"}, {"frequency_cm-1": 308, "symmetry": "B2", "area_percent_of_strongest": 5, "kinetic_energy_and_motion": "S 94%; stretches Zn–S"}, {"frequency_cm-1": 316, "symmetry": "B1", "area_percent_of_strongest": 3, "kinetic_energy_and_motion": "S 93%; stretches Zn–S"}, {"frequency_cm-1": 332, "symmetry": "A1", "area_percent_of_strongest": 2, "kinetic_energy_and_motion": "Mg 51%, S 48%; stretches Mg–S"}, {"frequency_cm-1": 337, "symmetry": "B1", "area_percent_of_strongest": 2, "kinetic_energy_and_motion": "Mg 59%, S 41%; stretches Mg–S"}, {"frequency_cm-1": 337, "symmetry": "A2", "area_percent_of_strongest": "<1", "kinetic_energy_and_motion": "S 53%, Mg 46%; stretches Mg–S"}, {"frequency_cm-1": 338, "symmetry": "B2", "area_percent_of_strongest": 3, "kinetic_energy_and_motion": "S 53%, Mg 45%; stretches Mg–S"}, {"frequency_cm-1": 339, "symmetry": "A1", "area_percent_of_strongest": 9, "kinetic_energy_and_motion": "S 53%, Mg 47%; stretches Mg–S"}, {"frequency_cm-1": 347, "symmetry": "B1", "area_percent_of_strongest": 6, "kinetic_energy_and_motion": "Mg 54%, S 46%; stretches Mg–S"}, {"frequency_cm-1": 347, "symmetry": "A2", "area_percent_of_strongest": 3, "kinetic_energy_and_motion": "Mg 54%, S 46%; stretches Mg–S"}, {"frequency_cm-1": 347, "symmetry": "B2", "area_percent_of_strongest": 13, "kinetic_energy_and_motion": "S 54%, Mg 46%; stretches Mg–S"}, {"frequency_cm-1": 349, "symmetry": "A1", "area_percent_of_strongest": 6, "kinetic_energy_and_motion": "Mg 51%, S 48%; stretches Mg–S"}, {"frequency_cm-1": 351, "symmetry": "B2", "area_percent_of_strongest": 17, "kinetic_energy_and_motion": "Mg 53%, S 47%; stretches Mg–S"}, {"frequency_cm-1": 358, "symmetry": "B1", "area_percent_of_strongest": 5, "kinetic_energy_and_motion": "S 55%, Mg 44%; stretches Mg–S"}, {"frequency_cm-1": 363, "symmetry": "A2", "area_percent_of_strongest": 9, "kinetic_energy_and_motion": "Mg 50%, S 49%; stretches Mg–S"}], "optical_modes_by_where_symmetry_allows_them": {"Raman": "12A2", "Raman and infrared": "11A1 + 11B1 + 11B2"}, "mean_electronic_permittivity": 4.49}, "ground_state": {"method": "r²SCAN", "program": "dft", "energy_above_hull_meV_per_atom": 23, "magnetic_order": "none"}, "notes_on_the_results": {"notes": ["The line at 141 cm⁻¹ is 87% as strong as the strongest, so a small error could make them change places.", "In the vibration at 116 cm⁻¹, with the largest move of an atom taken as 0.1 Å, the first-order changes of length include −0.01 to +0.02 Å for Zn–S (2.34 to 2.35 Å long).", "For the three strongest lines, the sites with at least 15% of the kinetic energy are: S1 (43%), Mg (39%) and Zn (16%) in the A1 line at 116 cm⁻¹; Mg (34%), S2 (32%) and Zn (29%) in the A1 line at 141 cm⁻¹; Zn (37%), S1 (31%) and Mg (30%) in the B1 line at 135 cm⁻¹. An element's sites are numbered in the structure's order.", "Polar modes are given at their transverse frequencies, with only the Raman area that is scattered within about 15 cm⁻¹ of those. Their longitudinal and oblique waves scatter at other frequencies, up to 406 cm⁻¹, and are left out of the lines, the total and the shares.", "A separate calculation of its harmonic spectrum, by frozen waves, found no imaginary mode at its own wavevectors."]}, "run_times": {"this_property": ["r²SCAN DFPT Γ-point phonons, permittivity and Born charges with their ground state (16 atoms, 36 k-points, further k-points of its own for the field's response): 67 s on 16 vCPUs (AMD EPYC).", "r²SCAN DFPT Raman tensors and χ⁽²⁾ with their ground state (16 atoms, 18 k-points, 150-point k-mesh for the density and further k-points of its own for the field's response): 4.2 min on 16 vCPUs (Intel Xeon).", "Together these used 85 vCPU-minutes."]}}